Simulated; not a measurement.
{"formula": "LaNb2O6Cl", "space_group": "Pnma", "property": "Bader charges", "method": {"name": "r²SCAN, with Bader's analysis of the density", "program": "our DFT code", "known_error": "In our tests on over 100 crystals, our DFT code's and VASP's mean charges of an element differed by 0.01 e in the median, and by about 0.3 e at most, in perchlorates, where our DFT code's match a calculation with all the electrons."}, "notes": ["Sites are numbered by element in the order of the structure's list, and are given only where an element's atoms differ by 0.05 e or more.", "A Bader charge is not an oxidation state: in a salt it's usually smaller, and in an alloy it also counts how the atoms share the space.", "Our own script averages the atoms' charges, and gives any maximum of the density on a bond between two like atoms of a non-metal or metalloid to those atoms.", "The remaining notes are on the crystal's structure and ground state.", "In a wide-gap oxide of Ti, V, Nb, Ta, Mo or W, the gap in r²SCAN is typically 0 to 15% below the measured edge of absorption, by our tests."], "structure": {"cell": {"a": 9.814, "b": 7.314, "c": 8.386}, "sites": [["La", "4c", 0.179, 0.25, 0.31], ["Nb", "4a", 0, 0, 0], ["Nb", "4c", 0.2627, 0.25, 0.7661], ["O", "4c", 0.1685, 0.25, 0.5861], ["O", "4c", 0.4957, 0.25, 0.4203], ["O", "8d", 0.1053, 0.5561, 0.1971], ["O", "8d", 0.1726, 0.0488, 0.884], ["Cl", "4c", 0.3944, 0.25, 0.0699]], "relaxed_in": "r²SCAN", "starting_structure": "a calculated one from the Materials Project"}, "values": {"mean_charges_e": {"La": 2.25, "Nb": 2.88, "O": -1.21, "Cl": -0.73}, "charges_of_unlike_sites_e": {"Nb1": 2.93, "Nb2": 2.83, "O1": -1.07, "O2": -1.24, "O3": -1.24, "O4": -1.24}, "mean_basin_volumes_Å3": {"La": 19.0, "Nb": 9.2, "O": 14.0, "Cl": 28.8}}, "ground_state": {"method": "r²SCAN", "program": "our DFT code", "energy_above_hull_meV_per_atom": 5, "magnetic_order": "none"}, "run_times": {"this_property": ["Our DFT code, r²SCAN single point with Bader charges (40 atoms, 72 k-points): 31 s on 16 vCPUs (AMD EPYC)."]}}